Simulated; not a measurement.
{"formula": "PbVO2(SeO3)F", "space_group": "Pbca", "property": "the paramagnet's gap, local moments and mass enhancement, from its d electrons' repulsion", "method": {"name": "DFT+DMFT, starting from the crystal as relaxed in r²SCAN", "program": "w2dynamics 1.1.5; Quantum ESPRESSO 7.5; TRIQS 4.0.2", "settings": {"double_counting": "following", "bands": "pbesol", "kelvin": 600, "anion_u": true}, "run_in": "PBEsol+DMFT at 600 K", "by_quantity": ["band gap: PBEsol+DMFT at 600 K, paramagnetic"], "in_general": "Dynamical mean-field theory solves open d shells' density–density repulsion by quantum Monte Carlo, without magnetic order, spin–orbit coupling or correlations between atoms. It starts from DFT, with a fixed U lowering anions' p levels. U is from linear response (±0.5 eV), and J 70% of the atom's. Gaps are mostly within 1 eV of measurement (Fe₂O₃'s is nearly doubled), γ within about threefold. Some Mott insulators stay metallic. This calculation starts from PBEsol's bands. In our tests its gaps on r²SCAN's and PBEsol's bands differed by up to about 0.8 eV, either way. On r²SCAN's its γ was lower in 9 of 10 metals, typically by 15%, and so further below measurement in 8. On r²SCAN's bands over a third of the high-spin oxides of Mn, Fe and Co didn't settle, and so got no values. On PBEsol's, the fluoride MnF₂'s gap is 2 to 4 eV too narrow. Quantum ESPRESSO gives the bands and U. TRIQS gives the orbitals and lattice sums, and w2dynamics the Monte Carlo, which TRIQS repeats. Our own scripts run the loop, fit the self-energy, and derive gaps, masses and γ.", "caveats": ["A broad band may give none, though it holds many states. The gap is found from a self-energy that is continued from imaginary frequencies, so gaps that differ by under about 0.4 eV may differ only by noise.", "Hund's coupling, the double counting and the use of a U on anions were chosen here to suit measured gaps, masses and heat capacities, perhaps including this crystal's."]}, "structure": {"cell": {"a": 8.159, "b": 12.974, "c": 9.848}, "sites": [["Pb", "8c", 0.1463, 0.1744, 0.2387], ["V", "8c", 0.0821, 0.5969, 0.9492], ["Se", "8c", 0.1733, 0.5884, 0.5517], ["O", "8c", 0.0463, 0.016, 0.3732], ["O", "8c", 0.1323, 0.6074, 0.3873], ["O", "8c", 0.139, 0.1515, 0.5669], ["O", "8c", 0.1766, 0.6676, 0.8386], ["O", "8c", 0.2313, 0.0409, 0.055], ["F", "8c", 0.0974, 0.7011, 0.0999]], "relaxed_in": "r²SCAN", "starting_structure": "a measured one from the Crystallography Open Database"}, "values": {"paramagnet's_state_by_DMFT_(insulator_semimetal_bad_metal_damped_metal_or_Fermi_liquid)": "insulator", "paramagnet's_gap_by_DMFT_in_eV": 2.7, "magnetic_ions'_share_of_the_states_at_the_poorer_edge_of_the_gap_by_DMFT_taken_as_0_if_there_is_no_gap_or_a_wide_band_sets_it_in_%": 0, "mass_enhancement_by_DMFT": null, "electronic_heat_capacity_coefficient_γ_by_DMFT_per_formula_unit_in_mJ/(mol_K²)": null, "paramagnet's_largest_lasting_local_moment_along_one_axis_by_DMFT_in_μB": 0.1, "largest_instantaneous_local_moment_along_one_axis_by_DMFT_in_μB": 1.48}, "notes_on_the_results": {"notes": ["DFT+DMFT of the paramagnet at 600 K, by w2dynamics and TRIQS on Quantum ESPRESSO's PBEsol bands without spin. A fixed U, from linear response in other compounds, acts on the p shells: 12 eV on F, 8 eV on O and 3 eV on Se. The d shells have U from linear response and J at 70% of the free atom's: 5.7 and 0.64 eV for V.", "The paramagnet is an insulator, with a gap of 2.7 eV, where the bands have a gap of 2.7 eV. In their nearest 0.5 eV, the main bodies of states are 4% V d on the filled side and 72% V d on the empty one.", "V's d shell holds 2.58 electrons with its share of the bonds (2.80 in the bands), and that number fluctuates by ±0.99. Electrons in each orbital, lowest level first: 0.46; 0.48; 0.53; 0.55; 0.57.", "V's moment is 1.48 μB at any instant, as a root mean square along one axis, and 0.05 μB of that lasts rather than being screened. Its d states peak at about −4.4, +1.7 and +4.2 eV from the middle of the gap. Peaks that lie over 1 eV away are rough, and may merge. A broad band may give none, though it holds many states. The gap is found from a self-energy that is continued from imaginary frequencies, so gaps that differ by under about 0.4 eV may differ only by noise."]}, "run_times": {"this_calculation": ["Quantum ESPRESSO, DFPT@PBEsol linear-response Hubbard U with its ground state (72 atoms, 1 perturbed atom, coarse k- and q-meshes): 60 min on 16 vCPUs (Intel Xeon)."]}}